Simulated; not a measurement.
{"formula": "ScAlO3", "space_group": "R-3", "property": "elastic stiffness", "method": {"name": "r²SCAN, from the stresses under strains of about 1% with the atoms relaxed, at 0 K", "program": "dft", "known_error": "In our tests of r²SCAN on semiconductors and insulators without moments, the bulk modulus was typically 6% from the measured one (167 crystals), and the shear modulus 4%, mostly too high (57)."}, "notes": ["The constants are the independent ones, in Voigt's notation, with x along a and y in the plane of a and b.", "The first three moduli are a polycrystal's, as Hill's means of Reuss's and Voigt's bounds, and they give the sound speeds and the Debye temperature. The hydrostatic bulk modulus is a single crystal's, in the limit of zero pressure. The minimum conductivity is Cahill's estimate of what vibrations alone would carry in the same solid fully disordered, at high temperature, and isn't the crystal's.", "An elastically stable crystal can still have unstable vibrations.", "The remaining notes are on the crystal's structure and ground state.", "The gap in r²SCAN is typically 20 to 30% too narrow, by our tests."], "values": {"bulk_modulus_GPa": 217, "shear_modulus_GPa": 106, "young_modulus_GPa": 274, "poisson_ratio": 0.29, "elastically_stable": true, "elastic_constants_GPa": {"C11": 384, "C12": 174, "C13": 124, "C33": 348, "C44": 112, "C14": 12.9, "C15": 35.0}, "density_g_per_cm3": 3.97, "hydrostatic_bulk_modulus_GPa": 216, "bulk_modulus_bounds_GPa": [216, 218], "shear_modulus_bounds_GPa": [100, 112], "universal_anisotropy_index": 0.59, "bulk_over_shear_modulus": 2.04, "young_moduli_along_x_y_z_GPa": [266, 266, 294], "linear_compressibilities_along_x_y_z_per_TPa": [1.37, 1.37, 1.9], "longitudinal_sound_speed_km_per_s": 9.5, "transverse_sound_speed_km_per_s": 5.18, "mean_sound_speed_km_per_s": 5.77, "debye_temperature_K": 797, "minimum_lattice_thermal_conductivity_W_per_m_K": 2.4}, "measured": ["Measured on ScAlO3 (GdFeO3-type perovskite, Pnma): bulk modulus 218 GPa (isothermal, from high-pressure compression).", "Measured on ScAlO3 (orthorhombic perovskite, Pnma): bulk modulus 218 GPa (298 K).", "Measured on ScAlO3 (Pnma): bulk modulus 218 GPa (isothermal equation of state from diffraction to 5.2 GPa).", "Measured on ScAlO3 (perovskite, Pnma): density 4.28 g/cm³.", "Measured on ScAlO3 (perovskite, Pnma): longitudinal speed of sound 10.08 km/s (isotropic aggregate).", "Measured on ScAlO3 (Pnma): longitudinal speed of sound 9.25 km/s (polycrystal, bulk density 4.15 g/cm3).", "Measured on ScAlO3 (perovskite, Pnma): shear modulus 140 GPa (isotropic aggregate).", "Measured on ScAlO3 (perovskite, Pnma): shear modulus 140 GPa (isotropic aggregate value).", "Measured on ScAlO3 (Pnma): transverse speed of sound 4.86 km/s (polycrystal, bulk density 4.15 g/cm3).", "Measured on ScAlO3 (perovskite, Pnma): transverse speed of sound 5.72 km/s (isotropic aggregate value)."], "structure": {"cell": {"a": 5.031, "c": 13.729}, "sites": [["Sc", "6c", 0, 0, 0.1382], ["Al", "6c", 0, 0, 0.347], ["O", "18f", 0.0189, 0.3776, 0.9221]], "relaxed_in": "r²SCAN", "starting_structure": "a calculated one from the Open Quantum Materials Database"}, "ground_state": {"method": "r²SCAN", "program": "dft", "energy_above_hull_meV_per_atom": 70, "magnetic_order": "none"}, "notes_on_the_results": {"notes": ["The remaining notes are on the crystal's structure and ground state.", "Another structure of this formula, a measured one (COD 1544886) in space group Pnma, lies 55 meV per atom below the crystal."]}, "run_times": {"this_property": ["r²SCAN relaxation in a fixed cell for the elastic constants, 4 runs (10 atoms, 6×6×6 k-mesh, 4 steps): 7 to 15 s each on 16 vCPUs, summing to 49 s."]}}